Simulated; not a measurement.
{"property": "formation energy and charge levels of a defect in a 2D semiconductor or insulator", "host": "monolayer MoS₂ (2H) under 2% biaxial tension", "formula": "MoS2", "defect": "an interstitial of S inside the layer", "symbol": "S_i", "series": ["Interstitials in monolayer MoS₂ under 2% biaxial tension, with what is put in changing", "S_i in monolayer MoS₂, with the biaxial strain changing"], "method": "Plane-wave PAW DFT in our DFT code, on a free-standing monolayer that repeats only in its plane, with no symmetry and no vibrations. r²SCAN+rVV10 made 97 rough relaxations in a cell of 48 sites at one k-point, from different sites, remade bonds, random moves and net spins, and from the lowest neutral shapes among 120 relaxations in the learned potential PET-MAD and in another. r²SCAN+rVV10 relaxed the lowest few at each charge in the main cell of 108 sites at Γ, and HSE06, which has no dispersion here, relaxed the lowest few of those, and each charge's shape at the next. r²SCAN+rVV10 also tried HSE06's lowest. rev-vdW-DF2 relaxed only r²SCAN+rVV10's lowest, or failing that HSE06's. Each of these three functionals has its own lattice, which is strained and held. Forces were brought under 0.025 eV/Å. The charges from −2 to +2 were tried. The screened hybrid is a single point on HSE06's structure. It is r²SCAN with a share of exact exchange that follows the sheet's calculated screening, from 6% at short range to 100% at long range. Spin–orbit coupling is only in the values that name it, which are single points with any moment along the normal. Each listed charge's lowest state in the main cell was tested by our DFT code's search for lower electronic states. A charged cell is corrected to a lone defect by our own form of the dielectric-slab correction (after Komsa and others, Phys. Rev. X 4, 031044), with r²SCAN+rVV10's static polarisabilities and the far atoms' potentials.", "lab_check_and_known_error": "This kind missed its lab check for levels, sites and ionisation energies, and passed it for the type of doping. The levels were measured by tunnelling in Mo and W dichalcogenides on substrates, while these sheets are free, and are themselves uncertain by 0.1 to 0.35 eV. With spin–orbit shifts added, HSE06's one-electron levels missed 21 measured depths by 0.30 eV on average (14% of the gap, against a mark of 10%), mostly by being shallower, and ordered 87% of clearly different pairs rightly. Its charge transition levels missed 12 by 0.29 eV (15%), the screened hybrid's by 0.27 (14%), and both ordered only 55% rightly. HSE06 had the measured type of doping in 24 of 26 cases, and the site, shape or spin in 10 of 14, some of them measured on thicker crystals, and two hosts' ionisation energies missed by 3% on average. Before doubtful measurements were set aside those were 25 of 29, 10 of 15 and, for three hosts, 6%. No formation energy was checked against a measurement. In r²SCAN+rVV10, and mostly in Mo and W dichalcogenides, a cell about twice as large moved formation energies and levels by 0.02 eV on average (under 1% of the mean energy or gap), though a shallow carrier's can move by 0.2. In that functional VASP repeated 49 formation energies to 0.02 eV on average (0.7% of their mean size), and 99 levels to under 0.01 eV (0.3% of the gap). In 59 cases from across this kind, a search with three times the starts found an HSE06 state that was over 0.1 eV lower (4% of a typical gap) at 10 of 195 charges, by up to 0.85 eV, though at none in a Mo or W dichalcogenide.", "definitions": "A defect counts as named while its guests stay near their sites and no other atom leaves its own by most of a bond. Other defects of the same atoms, such as swaps, weren't searched in full. Charge transition levels are thermodynamic, between the lowest shapes and spins found at each charge, and include the weakly screened energy of charging a sheet in vacuum. Of the band gaps, only the screened hybrid's and G₀W₀'s have that energy too, so a level just beyond another method's edge (a negative depth) can be inside a free sheet's gap. The screened hybrid's depths can be a few tenths of an eV too large, as its gap is mostly wider than G₀W₀'s and lacks spin–orbit coupling. A substrate or a dielectric would narrow the gap, and make donors and acceptors shallower. A carrier spreads over the cell if its mean weight on the outer half of the atoms is over 60% of that on all. A charge that is only such a carrier isn't counted, and a method that doesn't hold a charge has no value for its levels. A defect that is positive at mid-gap acts as a donor, and one that is negative as an acceptor, while a neutral one may still be a deep trap. There two charges are given where a level lies within 0.1 eV, and a neutral defect's spread carrier counts as given up. The screening length is 2π times the in-plane polarisability. One-electron levels are Kohn–Sham eigenvalues above that method's valence band, aligned by the far atoms with no charge correction. They're among the ten bands on either side of the last filled one, less those that spread over the cell. Without spin or spin–orbit coupling each holds two electrons. HSE06's solid reservoirs have r²SCAN+rVV10's cells, which are scaled to its own minimum unless they hold layers, chains or molecules. In a limit that is rich in one of the host's elements, the monolayer sets the other's, and no further compound is considered. A method in which the monolayer is unstable against its elements has no such limits. Heights count from the bent sheet, and nearest atoms are in Å from the defect's middle, with z along the normal. Moments are Hirshfeld's. A small v is a vacancy.", "notes": ["In HSE06 and r²SCAN+rVV10 neutral S_i is metastable, since the same atoms are lower as another defect, which is described at the end. No barrier between them was calculated, and no other neutral value is of that form.", "At the charge -1, r²SCAN+rVV10 didn't hold a further electron at the defect.", "At the charge -2, r²SCAN+rVV10 didn't hold a further electron at the defect.", "In the screened hybrid the charge +2 is stable over less than 0.15 eV, which is within the method's error."], "host_values": {"lattice_constants_Å": {"HSE06": [3.213], "r²SCAN+rVV10": [3.236], "rev-vdW-DF2": [3.233]}, "bonds_in_HSE06_Å": {"Mo–S": [2.4]}, "band_gap_eV": {"HSE06": 1.75, "screened hybrid": 2.24, "r²SCAN+rVV10": 1.29, "rev-vdW-DF2": 1.31, "r²SCAN+rVV10 with spin–orbit coupling": 1.29}, "valence_band_from_the_vacuum_eV": {"HSE06": -6.28, "screened hybrid": -6.51, "r²SCAN+rVV10": -6.02, "rev-vdW-DF2": -6.06, "r²SCAN+rVV10 with spin–orbit coupling": -6.01}, "static_screening_length_in_r²SCAN+rVV10_Å": 43.9, "formation_energy_eV_per_formula_unit": {"HSE06": -2.88, "r²SCAN+rVV10": -2.74, "rev-vdW-DF2": -2.64}}, "formation_energy_when_neutral_eV": {"caution": "Some of these results are doubtful; see the notes after them.", "from α-S": {"HSE06": 5.54, "r²SCAN+rVV10": 5.32, "rev-vdW-DF2": 5.05}, "Mo-rich": {"HSE06": 6.98, "r²SCAN+rVV10": 6.69, "rev-vdW-DF2": 6.37}, "S-rich": {"HSE06": 5.54, "r²SCAN+rVV10": 5.32, "rev-vdW-DF2": 5.05}, "notes_on_the_results": {"caution": ["At the charge 0 the same atoms were 4.4 eV lower as another defect, in HSE06, which isn't counted."]}}, "energy_released_as_the_free_neutral_atom_joins_the_sheet_eV": {"HSE06": -2.71, "r²SCAN+rVV10": -2.25, "rev-vdW-DF2": -1.9}, "charge_with_the_Fermi_level_at_mid_gap": {"HSE06": "0", "screened hybrid": "0", "r²SCAN+rVV10": "0", "rev-vdW-DF2": "0"}, "charges_stable_within_the_gap": {"HSE06": [1, 0], "screened hybrid": [2, 1, 0]}, "charge_transition_levels": [{"transition": "(+2/+1)", "caution": "Some of these results are doubtful; see the notes after them.", "from_the_vacuum_eV": {"HSE06": -6.42, "screened hybrid": -6.46, "r²SCAN+rVV10": -6.5, "rev-vdW-DF2": -6.49, "r²SCAN+rVV10 with spin–orbit coupling": -6.5}, "above_the_valence_band_eV": {"HSE06": -0.14, "screened hybrid": 0.05, "r²SCAN+rVV10": -0.48, "rev-vdW-DF2": -0.43, "r²SCAN+rVV10 with spin–orbit coupling": -0.48}, "below_the_conduction_band_eV": {"HSE06": 1.89, "screened hybrid": 2.19, "r²SCAN+rVV10": 1.78, "rev-vdW-DF2": 1.74, "r²SCAN+rVV10 with spin–orbit coupling": 1.77}, "notes_on_the_results": {"caution": ["At the charge +2 the same atoms were 1.7 eV lower as another defect, in r²SCAN+rVV10's rough search, which isn't counted. At the charge +1 the same atoms were 2.5 eV lower as another defect, in r²SCAN+rVV10's rough search, which isn't counted."]}}, {"transition": "(+1/0)", "caution": "Some of these results are doubtful; see the notes after them.", "from_the_vacuum_eV": {"HSE06": -5.81, "screened hybrid": -5.8, "r²SCAN+rVV10": -5.84, "rev-vdW-DF2": -5.95, "r²SCAN+rVV10 with spin–orbit coupling": -5.84}, "above_the_valence_band_eV": {"HSE06": 0.47, "screened hybrid": 0.71, "r²SCAN+rVV10": 0.18, "rev-vdW-DF2": 0.11, "r²SCAN+rVV10 with spin–orbit coupling": 0.17}, "below_the_conduction_band_eV": {"HSE06": 1.28, "screened hybrid": 1.53, "r²SCAN+rVV10": 1.12, "rev-vdW-DF2": 1.21, "r²SCAN+rVV10 with spin–orbit coupling": 1.12}, "notes_on_the_results": {"caution": ["At the charge +1 the same atoms were 2.5 eV lower as another defect, in r²SCAN+rVV10's rough search, which isn't counted. At the charge 0 the same atoms were 4.4 eV lower as another defect, in HSE06, which isn't counted."]}}], "agreement_of_the_methods": "HSE06, r²SCAN+rVV10 and rev-vdW-DF2 agree on the sign of the formation energy from the elements, and span 0.49 eV, or 9% of the largest. HSE06, screened hybrid, r²SCAN+rVV10 and rev-vdW-DF2 agree on its charge at mid-gap. From the vacuum, the 4 functionals' (+2/+1) levels span 0.08 eV, or 5% of HSE06's gap. From the vacuum, the 4 functionals' (+1/0) levels span 0.15 eV, or 9% of HSE06's gap.", "states": [{"charge": 2, "method": "HSE06", "net_spin_μB": 0, "structure": "One S lies in the sheet's middle plane, in a hollow, with 3 Mo at 2.19 Å and 6 S at 2.49 Å.", "Bader_charges_e": ["S -0.28"], "one_electron_levels_in_the_gap_eV": {"HSE06": ["1.34: empty, 86% on S, 14% on Mo"], "r²SCAN+rVV10 with spin–orbit coupling": ["0.75 (×2): empty", "1.22 (×2): empty"]}, "charge_correction_eV": 2.97, "nearest_atoms": ["S 0.00 0.00 0.00", "Mo 1.89 -1.09 0.00", "Mo 0.00 2.19 0.00", "Mo -1.89 -1.09 0.00", "S 0.00 -1.97 -1.53", "S 1.70 0.98 -1.53", "S -1.70 0.98 -1.53", "S 0.00 -1.97 1.53", "S 1.70 0.98 1.53", "S -1.70 0.98 1.53"]}, {"charge": 1, "method": "HSE06", "net_spin_μB": 1, "structure": "One S lies 0.53 Å from the sheet's middle plane, in a hollow, with 3 Mo at 2.22 Å and 3 S at 2.41 Å.", "largest_moments_μB": ["S 0.32", "S 0.15", "S 0.15", "S 0.15"], "Bader_charges_e": ["S -0.39"], "one_electron_levels_in_the_gap_eV": {"HSE06": ["0.27: up, filled, 77% on S, 23% on Mo", "1.56: down, empty, 77% on S, 23% on Mo"], "r²SCAN+rVV10 with spin–orbit coupling": ["0.21: filled", "0.99: empty"]}, "charge_correction_eV": 0.75, "nearest_atoms": ["S 0.00 0.00 0.67", "Mo 1.88 -1.08 0.21", "Mo 0.00 2.17 0.21", "Mo -1.88 -1.08 0.21", "S 1.87 1.08 1.74", "S -1.87 1.08 1.74", "S 0.00 -2.16 1.74", "S 1.64 0.95 -1.31", "S -1.64 0.95 -1.31", "S 0.00 -1.90 -1.31"]}, {"charge": 0, "method": "HSE06", "net_spin_μB": 0, "structure": "One S lies 1.01 Å from the sheet's middle plane, in a hollow, with 3 Mo at 2.29 Å and 3 S at 2.37 Å. The sheet bends by 0.3 Å across the cell.", "Bader_charges_e": ["S -0.45"], "one_electron_levels_in_the_gap_eV": {"HSE06": ["0.23: filled, 61% on S, 39% on Mo"], "r²SCAN+rVV10 with spin–orbit coupling": ["0.20 (×2): filled"]}, "nearest_atoms": ["S 0.00 0.00 1.26", "Mo 1.84 -1.06 0.40", "Mo 0.00 2.12 0.40", "Mo -1.84 -1.06 0.40", "S 1.99 1.15 1.83", "S -1.99 1.15 1.83", "S 0.00 -2.30 1.83", "S 0.00 -1.84 -1.13", "S 1.59 0.92 -1.13", "S -1.59 0.92 -1.13"]}], "lowest_neutral_shapes_of_the_search": [{"method": "r²SCAN+rVV10, roughly, in the small cell", "above_the_lowest_eV": 0.0, "net_spin_μB": 0, "structure": "One S lies 1.02 Å from the sheet's middle plane, in a hollow, with 3 Mo at 2.30 Å and 3 S at 2.36 Å. The sheet bends by 0.1 Å across the cell."}, {"method": "r²SCAN+rVV10, roughly, in the small cell", "above_the_lowest_eV": 0.51, "net_spin_μB": 0, "structure": "One Mo lies 1.38 Å sideways from a site of Mo, with 7 S at 2.42 (×4), 2.45 and 2.61 (×2) Å and 4 Mo at 2.50 (×2) and 3.62 (×2) Å. From it, that site's other neighbours are 2 S at 4.08 and 4.12 Å. One S lies 1.07 Å sideways from a site of Mo, with 2 S at 2.20 and 2.25 Å and 3 Mo at 2.38 (×2) and 2.45 Å."}, {"method": "r²SCAN+rVV10, roughly, in the small cell", "above_the_lowest_eV": 0.53, "net_spin_μB": 0, "structure": "One Mo lies 1.33 Å along the normal from a site of Mo, with 4 S at 2.08 and 2.27 (×3) Å and 6 Mo at 3.58 Å. From it, that site's other neighbours are 3 S at 3.61 Å. One S lies 0.75 Å along the normal from a site of Mo, with 1 Mo at 2.08 Å and 3 S at 2.25 Å."}], "the_same_neutral_atoms_as_another_defect": {"lower_by_eV": {"HSE06": 4.42, "r²SCAN+rVV10": 4.3}, "method": "HSE06", "net_spin_μB": 0, "structure": "One S lies 1.88 Å beyond the sheet's outer plane of atoms, in line with a site of S along the normal, with 1 S at 1.93 Å."}, "run_times": ["r²SCAN+rVV10 single point in our DFT code (48 atoms): 21 s on 4 vCPUs (Intel Xeon).", "r²SCAN+rVV10 rough relaxations of the search, up to eight in turn, in our DFT code, 19 runs (49 atoms): 28 to 3,538 s each on 4 vCPUs (AMD EPYC, Intel Xeon).", "relaxations with a learned potential, and not DFT (49 atoms): 8 s on one shared H100.", "relaxations with the learned potential PET-MAD, and not DFT (49 atoms): 313 s on 16 vCPUs (AMD EPYC).", "r²SCAN+rVV10 single point in our DFT code, 5 runs (108 to 109 atoms): 35 to 196 s each on 16 vCPUs (AMD EPYC, Intel Xeon).", "r²SCAN+rVV10 relaxation in our DFT code, 12 runs (109 atoms): 41 to 289 s each on 16 vCPUs (AMD EPYC, Intel Xeon).", "HSE06 single point in our DFT code (108 atoms): 9 s on one H200.", "HSE06 relaxation in our DFT code, 8 runs (109 atoms): 11 to 18 s each on one H100.", "r²SCAN+rVV10 search for a lower electronic state in our DFT code, 4 runs (109 atoms): 193 to 527 s each on 16 vCPUs (AMD EPYC, Intel Xeon).", "HSE06 search for a lower electronic state in our DFT code, 4 runs (109 atoms): 26 to 41 s each on one H100.", "screened hybrid single point in our DFT code (108 atoms): 485 s on 16 vCPUs (AMD EPYC).", "screened hybrid single point with a search for a lower electronic state in our DFT code, 3 runs (109 atoms): 29 to 82 s each on one H100.", "rev-vdW-DF2 single point in our DFT code (108 atoms): 69 s on 16 vCPUs (Intel Xeon).", "rev-vdW-DF2 relaxation with a search for a lower electronic state in our DFT code, 3 runs (109 atoms): 72 to 186 s each on 16 vCPUs (AMD EPYC, Intel Xeon).", "r²SCAN+rVV10 spin–orbit single point in our DFT code (108 atoms): 188 s on 32 vCPUs (Intel Xeon).", "r²SCAN+rVV10 spin–orbit single point with a search for a lower electronic state in our DFT code, 3 runs (109 atoms): 14 to 23 s each on one H100."]}